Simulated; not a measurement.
{"formula": "YS2", "space_group": "C2/m", "property": "electronic permittivity and Born charges", "method": {"name": "HSE06 perturbation theory, with the ions held, on the structure from r²SCAN", "program": "dft", "known_error": "In our tests of HSE06 on 19 crystals without moments, the electronic permittivity was typically 2% from the measured one, and at worst 35% too low."}, "notes": ["The indices and the reflectance, at normal incidence, hold well below the gap and above the vibrations, and the polarisability is by Clausius and Mossotti's relation. A single permittivity is a mean over directions, and the single index and the reflectance follow from the mean electronic permittivity. The principal indices are listed lowest first, and the birefringence is their spread.", "Tensors have x along a and y in the plane of a and b, and a Born tensor is that of the atom at its site's listed position, with a row for each direction of the field. An element's sites are numbered in the structure's order.", "The structure's stability wasn't tested in HSE06.", "The remaining notes are on the crystal's structure and ground state.", "The gap in r²SCAN is typically 20 to 30% too narrow, by our tests."], "structure": {"cell": {"a": 8.836, "b": 4.281, "c": 7.324, "beta": 95.53}, "sites": [["Y", "4i", 0.1779, 0, 0.2216], ["S", "4i", 0.1365, 0, 0.8466], ["S", "4i", 0.3925, 0, 0.5449]], "relaxed_in": "r²SCAN", "starting_structure": "a calculated one from the Open Quantum Materials Database"}, "values": {"electronic_permittivity": 5.84, "refractive_index": 2.42, "principal_refractive_indices": [2.276, 2.346, 2.616], "birefringence": 0.34, "reflectance_below_the_gap": 0.172, "electronic_polarisability_Å3_per_formula_unit": 10.2, "electronic_permittivity_tensor": [[6.6, 0, -0.52], [0, 5.18, 0], [-0.52, 0, 5.75]], "born_charges_e": [{"site": "Y", "mean": 3.56, "tensor": [[3.57, 0, -0.1], [0, 3.48, 0], [-0.02, 0, 3.62]]}, {"site": "S1", "mean": -2.38, "tensor": [[-2.77, 0, 0.22], [0, -2.11, 0], [0.24, 0, -2.25]]}, {"site": "S2", "mean": -1.18, "tensor": [[-0.8, 0, -0.12], [0, -1.36, 0], [-0.22, 0, -1.37]]}]}, "ground_state": {"method": "r²SCAN", "program": "dft", "energy_above_hull_meV_per_atom": 3, "magnetic_order": "none"}, "run_times": {"this_property": ["HSE06 single point (6 atoms, 30 k-points): 7 s on 16 vCPUs (AMD EPYC).", "HSE06 DFPT permittivity and Born charges with their ground state (6 atoms, 30 k-points, further k-points of its own for the field's response): 38 s on 16 vCPUs (Intel Xeon).", "Together these used 12 vCPU-minutes."]}}